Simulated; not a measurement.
{"formula": "Ba2AgZn2Al", "space_group": "Ibam", "property": "plasma frequency and Fermi velocity", "method": {"name": "r²SCAN", "program": "The DFT code and BoltzTraP2 26.3.1", "known_error": "In our tests on 28 metals, its plasma frequencies missed the measured ones by 13% in the median and were mostly too high, most of all in the magnets Fe and FeSn, at 1.7 and 2.6 times the measured."}, "notes": ["BoltzTraP2 interpolated the bands from 787 irreducible k-points. The sums over the Fermi surface are at 300 K, without spin–orbit coupling. The plasma frequency is Drude's, unscreened. All electrons are taken to have one mean free path λ, which isn't calculated. Correlations that make electrons heavier are left out."], "structure": {"cell": {"a": 6.357, "b": 16.965, "c": 6.417}, "sites": [["Ba", "8j", 0.2458, 0.1579, 0], ["Ag", "4a", 0, 0, 0.25], ["Zn", "8j", 0.2346, 0.4135, 0], ["Al", "4b", 0.5, 0, 0.25]], "relaxed_in": "r²SCAN", "starting_structure": "a calculated one from the Alexandria database"}, "values": {"plasma_frequency_eV": 3.11, "rms_fermi_velocity_1e5_m_per_s": 4.38, "resistivity_times_mean_free_path_1e-16_ohm_m2": 23.5, "lowest_plasma_frequency_eV": 1.67, "highest_plasma_frequency_eV": 3.7, "resistivity_times_mean_free_path_along_best_axis_1e-16_ohm_m2": 17.2, "resistivity_times_mean_free_path_along_worst_axis_1e-16_ohm_m2": 66.6}, "ground_state": {"method": "r²SCAN", "program": "dft", "energy_above_hull_meV_per_atom": 58, "magnetic_order": "none"}, "notes_on_the_results": {"notes": ["The plasma frequency is 3.70 eV along a, 3.53 along c and 1.67 along b, with a root mean square of 3.11. On their own k-mesh, these sums have 0.56 states per eV and atom at the Fermi level.", "The resistivity times λ is 17.2 × 10⁻¹⁶ Ω m² along a, 18.3 along c and 66.6 along b, with a harmonic mean of 23.5."]}, "run_times": {"this_property": ["r²SCAN single point with band energies, 7 runs (12 atoms, 144 k-points): from 10 s (bands at 40 k-points) to 43 s (bands at 787 k-points) on 16 vCPUs (AMD EPYC), summing to 3.3 min.", "BoltzTraP2, band interpolation and Boltzmann transport, 4 runs (12 atoms, 6 bands): from 3 s (40 irreducible k-points) to 9 s (787 irreducible k-points) on 4 vCPUs, summing to 20 s.", "Together these used 54 vCPU-minutes."]}}